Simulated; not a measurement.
{"formula": "InIr4Se8", "space_group": "F-43m", "property": "Bader charges", "method": {"name": "r²SCAN, with Bader's analysis of the density", "program": "our DFT code", "known_error": "In our tests on over 100 crystals, our DFT code's and VASP's mean charges of an element differed by 0.01 e in the median, and by about 0.3 e at most, in perchlorates, where our DFT code's match a calculation with all the electrons."}, "notes": ["Sites are numbered by element in the order of the structure's list, and are given only where an element's atoms differ by 0.05 e or more.", "A Bader charge is not an oxidation state: in a salt it's usually smaller, and in an alloy it also counts how the atoms share the space.", "Our own script averages the atoms' charges, and gives any maximum of the density on a bond between two like atoms of a non-metal or metalloid to those atoms.", "Electrons between the atoms, as in an electride, count as an atom's unless the density has a maximum there.", "The values leave out spin–orbit coupling."], "values": {"mean_charges_e": {"In": 1.02, "Ir": 0.27, "Se": -0.26}, "charges_of_unlike_sites_e": {"Se1": -0.37, "Se2": -0.15}, "mean_basin_volumes_Å3": {"In": 23.2, "Ir": 17.9, "Se": 25.7}}, "structure": {"cell": {"a": 10.631}, "sites": [["In", "4a", 0, 0, 0], ["Ir", "16e", 0.3788, 0.3788, 0.3788], ["Se", "16e", 0.1422, 0.1422, 0.1422], ["Se", "16e", 0.6112, 0.6112, 0.6112]], "relaxed_in": "r²SCAN", "starting_structure": "a calculated one from the Alexandria database"}, "ground_state": {"method": "r²SCAN", "program": "our DFT code", "energy_above_hull_meV_per_atom": 35, "magnetic_order": "none"}, "notes_on_the_results": {"notes": ["The remaining notes are on the crystal's structure and ground state.", "The ground state's Fermi level lies about 0.1 eV below a gap of about 0.7 eV, with 1 hole between them for every 13 atoms."]}, "run_times": {"this_property": ["Our DFT code, r²SCAN single point with Bader charges (13 atoms, 7×7×7 k-mesh): 51 s on 4 vCPUs (Intel Xeon)."]}}